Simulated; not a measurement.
{"formula": "SrMgB2O5", "space_group": "P2_1/c", "property": "effective masses", "method": {"name": "r²SCAN without spin–orbit coupling or phonons, as the bare bands' conductivity masses, averaged over each edge's carriers at 300 K", "program": "The DFT code and BoltzTraP2 26.3.1", "known_error": "We have no test on bands as narrow as its holes', whose masses depend strongly on the functional, and whose real carriers often hop as small polarons, while in our tests the electrons' masses of 12 semiconductors were 8% off HSE06's."}, "notes": ["A carrier's mass is the harmonic mean over directions.", "The distance to the next band is the least at one k-point, among the states within 0.1 eV of the edge.", "Values are capped at 50 mₑ. A heavier mass is only rough, and the interpolation's noise can make it far too light.", "Coordinates of k are in the reciprocal axes of the conventional cell.", "The remaining notes are on the crystal's structure and ground state.", "The gap in r²SCAN is typically 20 to 30% too narrow, by our tests."], "values": {"electron_mass_mₑ": 0.5, "electron_masses_by_direction_mₑ": {"at 6° from a": 0.4, "at 6° from the normal to the ab plane": 0.55, "along b": 0.62}, "electron_density_of_states_mass_mₑ": 0.5, "effective_density_of_conduction_states_at_300_K_per_cm3": 9e+18, "conduction_bottom_at": "Γ", "distance_to_the_next_conduction_band_eV": 0.87, "hole_mass_mₑ": 5.5, "hole_masses_by_direction_mₑ": {"along b": 2.4, "along c": 9.4, "normal to the bc plane": "over 50"}, "hole_density_of_states_mass_mₑ": 8.0, "effective_density_of_valence_states_at_300_K_per_cm3": 5.7e+20, "valence_top_at": "zone-boundary point k = (0.5, 0, 0)", "distance_to_the_next_valence_band_eV": 0.0}, "structure": {"cell": {"a": 6.466, "b": 5.333, "c": 12.036, "beta": 102.59}, "sites": [["Sr", "4e", 0.1852, 0.1097, 0.1905], ["Mg", "4e", 0.347, 0.5857, 0.3945], ["B", "4e", 0.183, 0.0904, 0.4325], ["B", "4e", 0.3558, 0.6334, 0.1172], ["O", "4e", 0.1281, 0.1817, 0.8845], ["O", "4e", 0.1514, 0.6226, 0.8699], ["O", "4e", 0.2849, 0.082, 0.5493], ["O", "4e", 0.3774, 0.6036, 0.2303], ["O", "4e", 0.3978, 0.6493, 0.5666]], "relaxed_in": "r²SCAN", "starting_structure": "a calculated one from the Materials Project"}, "ground_state": {"method": "r²SCAN", "program": "dft", "energy_above_hull_meV_per_atom": 0, "magnetic_order": "none"}, "notes_on_the_results": {"notes": ["The valence band comes within 0.02 eV of its top at Γ too.", "Holes, whose edge lies at the zone-boundary point k = (0.5, 0, 0): 2.36 mₑ along b, 9.40 along c and 92 normal to the bc plane, with a harmonic mean of 5.55. Their band comes within 0.02 eV of that edge at Γ, where the gap counts as direct. Their density-of-states mass, with all bands and valleys, is 7.99 mₑ. At the edge's own wavevector, the next band lies 0.09 eV lower. Among the states within 0.1 eV of the edge, that vertical distance falls to zero."]}, "run_times": {"this_property": ["r²SCAN single point with band energies, 6 runs (36 atoms, 24 k-points): from 12 s (bands at 46 k-points) to 49 s (bands at 320 k-points) on 16 vCPUs (AMD EPYC), summing to 3.1 min.", "r²SCAN single point with band energies (36 atoms, 24 k-points, bands at 1 k-point): 17 s on 4 vCPUs (AMD EPYC).", "BoltzTraP2, band interpolation and Boltzmann transport (36 atoms, 10 bands, 544 irreducible k-points): 26 s on 4 vCPUs (AMD EPYC).", "Together these used 53 vCPU-minutes."]}}